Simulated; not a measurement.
{"subject": "Segregation of W to the coincidence interface of Cu(111) with bcc Ta(110)", "series": ["Guests at the coincidence interface of Cu(111) with bcc Ta(110), in which the guest changes", "W at the interfaces of Cu (fcc), in which the other material or the faces that meet changes"], "method": "Plane-wave PAW r²SCAN, at a cutoff of 450 eV, with no spin–orbit coupling, zero-point energy or entropy. The periodic cell has 138 sites and one guest for every 0.78 nm² of the interface, 8.8 Å from its images. Its size is fixed, and its second interface, whose atoms are held, is 14.7 Å away across the Cu. The learned potential PET-MAD proposed forms at the interface from 43 starts. r²SCAN relaxed 7 of those forms, mostly the likeliest to be lowest. The perfect crystal, in a cell of 108 sites, was searched likewise. The starts had the guest both on sites and in holes, and an atom that it replaces goes to the perfect crystal. A guest beside a vacancy wasn't tried, and a large one may lie lower there. Nor was it tried on the sites of the Ta or inside that, where it may lie lower. Relaxations ran to 0.015 eV/Å, looser than the program's default, on 5 k-points with a Gaussian smearing of 0.25 eV. Each energy is a single point on 31 k-points, at a smearing of 0.15 eV, with a search for lower electronic states, extrapolated to no smearing. In those the program solves a few k-points and interpolates to the rest, which isn't its default, and the search's trials take a coarser mesh. The other cells' meshes are about as dense. The other methods are such single points on r²SCAN's lowest structures, scaled to their own volume of Cu: PBEsol (360 eV, lengths × 0.9964) and RPBE (360 eV, lengths × 1.0269). Neighbours are an element's atoms up to 1.25 times as far as its nearest. A segregation energy is a form's energy less that of the guest's lowest form in the perfect crystal, so a negative one means that the interface binds it. Whether the guest would dissolve or precipitate isn't tested.", "known_errors": "In our tests on 6 cases at interfaces, twice the area moved the lowest segregation energy by 0.04 eV on average (8% of the mean size, and at most 0.11 eV), and the change in the work of separation by 0.07 eV on average (8% of the mean size, and at most 0.18 eV). Harder searches on other potentials found a form over 0.05 eV lower, in the bulk or at the interface, in none of 20 random cases, and on the faces in 4 of 20. None of those tests had a compound wire or SiO2. ", "lab_check": "Too few measurements could be compared to pass or fail our segregation energies at interfaces. Against the only one, a loosely measured enthalpy at Al's interface with Al₂O₃, r²SCAN bound the guest too weakly, by 57% of the measured size.", "clean_interface": {"method": "r²SCAN", "surface_cells_of_wire_and_partner": [14, 10], "angle_between_their_shortest_lattice_vectors_deg": 10.2, "wire_strain_percent": 0, "partner_principal_strains_percent": [3.1, -2.7], "wire_thickness_A": 14.7, "partner_thickness_A": 9.2, "wire_atoms_in_a_full_layer": 14, "wire_atoms_added_at_the_interface": 0, "wires_outer_layers": [{"atoms": 14, "spacing_from_the_partners_first_layer_A": 2.31}], "pairs_across_the_interface": {"Cu-Ta": {"shortest_A": 2.53, "within_3.62_A": {"pairs_per_nm2": 58.1, "mean_A": 2.99}}}, "work_of_separation_J_m2": 3.49, "work_of_parting_one_layer_within_the_wire_J_m2": 3.08, "found_by": "learned potentials' searches over translations and the number of the wire's atoms, with the lowest forms relaxed in r²SCAN. The orientation and termination were chosen, and the interface was kept sharp."}, "in_the_perfect_crystal": [{"form": "in place of Cu", "r²SCAN": {"site_without_the_guest": {"neighbours": "12 Cu at a mean 2.53 Å", "Voronoi_volume_A3": 11.4}, "guest_to_neighbours_A": {"Cu": [2.57, 2.57, 2.57, 2.57, 2.57, 2.57, 2.57, 2.57, 2.57, 2.57, 2.57, 2.57]}, "guest_Voronoi_volume_A3": 12.0, "largest_move_of_the_host_A": 0.04, "guest_Bader_charge_e": 0.57, "guest_Hirshfeld_moment_muB": 0.0}, "PBEsol": {"guest_Hirshfeld_moment_muB": 0.0}, "RPBE": {"guest_Hirshfeld_moment_muB": 0.0}}], "at_the_interface": [{"form": "in place of Cu, 1.0 Å from the plane", "such_places_per_nm2": 1.29, "r²SCAN": {"site_without_the_guest": {"neighbours": "9 Cu at a mean 2.60 Å and 4 Ta at a mean 2.97 Å", "Voronoi_volume_A3": 13.2}, "guest_to_neighbours_A": {"Cu": [2.55, 2.58, 2.6, 2.62, 2.63, 2.71, 2.71, 2.75, 2.81], "Ta": [2.57, 2.91, 3.05, 3.13]}, "guest_Voronoi_volume_A3": 13.8, "largest_move_of_the_host_A": 0.09, "guest_Bader_charge_e": 0.05, "guest_Hirshfeld_moment_muB": 0.0, "segregation_energy_eV": -1.2}, "PBEsol": {"guest_Hirshfeld_moment_muB": 0.0}, "RPBE": {"guest_Hirshfeld_moment_muB": 0.0}}, {"form": "in place of Cu, 1.0 Å from the plane (the roomiest site)", "such_places_per_nm2": 1.29, "r²SCAN": {"site_without_the_guest": {"neighbours": "9 Cu at a mean 2.60 Å and 4 Ta at a mean 2.98 Å", "Voronoi_volume_A3": 13.2}, "guest_to_neighbours_A": {"Cu": [2.57, 2.57, 2.58, 2.65, 2.66, 2.67, 2.74, 2.75, 2.77], "Ta": [2.59, 2.85, 2.98, 3.18]}, "guest_Voronoi_volume_A3": 13.7, "largest_move_of_the_host_A": 0.17, "guest_Bader_charge_e": 0.03, "guest_Hirshfeld_moment_muB": 0.0, "segregation_energy_eV": -1.18}}, {"form": "in place of Cu, 1.0 Å from the plane", "such_places_per_nm2": 1.29, "r²SCAN": {"site_without_the_guest": {"neighbours": "9 Cu at a mean 2.58 Å and 3 Ta at a mean 2.84 Å", "Voronoi_volume_A3": 13.0}, "guest_to_neighbours_A": {"Cu": [2.55, 2.56, 2.57, 2.6, 2.66, 2.72, 2.73, 2.73, 2.79], "Ta": [2.62, 2.81, 2.91]}, "guest_Voronoi_volume_A3": 13.6, "largest_move_of_the_host_A": 0.15, "guest_Bader_charge_e": 0.03, "guest_Hirshfeld_moment_muB": 0.0, "segregation_energy_eV": -1.14}}, {"form": "in place of Cu, 1.0 Å from the plane", "such_places_per_nm2": 1.29, "r²SCAN": {"site_without_the_guest": {"neighbours": "9 Cu at a mean 2.58 Å and 3 Ta at a mean 2.84 Å", "Voronoi_volume_A3": 12.9}, "guest_to_neighbours_A": {"Cu": [2.54, 2.57, 2.58, 2.59, 2.64, 2.69, 2.77, 2.77, 2.79], "Ta": [2.6, 2.88, 2.94]}, "guest_Voronoi_volume_A3": 13.7, "largest_move_of_the_host_A": 0.23, "guest_Bader_charge_e": 0.05, "guest_Hirshfeld_moment_muB": 0.0, "segregation_energy_eV": -1.13}}, {"form": "in place of Cu, 1.1 Å from the plane", "such_places_per_nm2": 1.29, "r²SCAN": {"site_without_the_guest": {"neighbours": "9 Cu at a mean 2.57 Å and 3 Ta at a mean 2.89 Å", "Voronoi_volume_A3": 13.1}, "guest_to_neighbours_A": {"Cu": [2.57, 2.59, 2.59, 2.63, 2.63, 2.64, 2.71, 2.73, 2.8], "Ta": [2.57, 2.92, 2.99]}, "guest_Voronoi_volume_A3": 13.8, "largest_move_of_the_host_A": 0.29, "guest_Bader_charge_e": 0.06, "guest_Hirshfeld_moment_muB": 0.0, "segregation_energy_eV": -1.1}}, {"form": "in place of Cu, 1.1 Å from the plane", "such_places_per_nm2": 1.29, "r²SCAN": {"site_without_the_guest": {"neighbours": "9 Cu at a mean 2.55 Å and 3 Ta at a mean 2.89 Å", "Voronoi_volume_A3": 12.7}, "guest_to_neighbours_A": {"Cu": [2.52, 2.56, 2.56, 2.56, 2.66, 2.67, 2.69, 2.71, 2.72], "Ta": [2.64, 2.74, 3.08]}, "guest_Voronoi_volume_A3": 13.4, "largest_move_of_the_host_A": 0.15, "guest_Bader_charge_e": 0.09, "guest_Hirshfeld_moment_muB": 0.0, "segregation_energy_eV": -1.02}}, {"form": "in place of Cu, 3.4 Å from the plane (the tightest site)", "such_places_per_nm2": 1.29, "r²SCAN": {"site_without_the_guest": {"neighbours": "12 Cu at a mean 2.52 Å", "Voronoi_volume_A3": 11.2}, "guest_to_neighbours_A": {"Cu": [2.53, 2.55, 2.55, 2.55, 2.56, 2.56, 2.56, 2.56, 2.56, 2.57, 2.58, 2.6]}, "guest_Voronoi_volume_A3": 11.9, "largest_move_of_the_host_A": 0.26, "guest_Bader_charge_e": 0.57, "guest_Hirshfeld_moment_muB": 0.0, "segregation_energy_eV": -0.17}}], "lowest_form": {"segregation_energy_eV": {"r²SCAN": -1.2, "PBEsol": -1.12, "RPBE": -1.15}, "agreement": "The methods agree on the sign. In r²SCAN, PBEsol and RPBE the interface binds the guest. They span 0.08 eV, or 7% of the largest."}, "cohesion": {"method": "The cell is parted between its two materials by 13 Å of vacuum, with a dipole correction, and relaxed. The change in the work of separation is the guest's energy on the faces less that in its lowest form at the interface (Rice and Wang's measure), so a positive one strengthens it and a negative one embrittles it. This is ideal brittle parting, with no plasticity, and it matters only as far as the guest gathers there. r²SCAN relaxed 4 of the potential's forms on the faces. The two materials stay joined at the cell's second interface.", "lab_check": "This sort missed its lab check, of the sign of a guest's effect on adhesion. With the guest in the lowest form that counted on either face, r²SCAN (in some cases r²SCAN+rVV10) had the right sign in 12 of 13 cases where it lowers a measured adhesion, and in 6 of 11 where it raises one (3 of 11 before we found values on oxides' faces unsound, and stopped counting them). With the guest kept on the wire's face those were 9 of 13 and 9 of 11. Most of the measurements are loose, and a bare face can be far more reactive than a real one.", "doubts": ["Some of these results are doubtful; see the notes after them."], "with_the_guest_on_the_face_of_the_wire": {"form": "in place of Cu, 1.9 Å beneath the outermost plane of the face of Cu", "r²SCAN": {"site_without_the_guest": {"neighbours": "12 Cu at a mean 2.52 Å", "Voronoi_volume_A3": 11.3}, "guest_to_neighbours_A": {"Cu": [2.52, 2.53, 2.53, 2.56, 2.56, 2.57, 2.57, 2.57, 2.57, 2.62, 2.62, 2.63]}, "guest_Voronoi_volume_A3": 12.0, "largest_move_of_the_host_A": 0.14, "guest_Bader_charge_e": 0.62, "guest_Hirshfeld_moment_muB": 0.0, "change_in_work_function_eV": 0.0, "segregation_energy_eV": -0.12}, "PBEsol": {"guest_Hirshfeld_moment_muB": 0.0}, "RPBE": {"guest_Hirshfeld_moment_muB": 0.0}, "change_in_work_of_separation_eV_per_guest": {"r²SCAN": 1.08, "PBEsol": 1.0, "RPBE": 1.06}, "at_this_coverage": {"r²SCAN": {"J_m2": 0.22, "percent_of_the_clean_work": 6.4}}, "agreement": "The methods agree on the sign. In r²SCAN, PBEsol and RPBE it raises the work of this parting, which isn't the easiest. They span 0.08 eV, or 7% of the largest."}, "with_the_guest_on_the_face_of_the_other_material": {"form": "added, 1.7 Å beyond the outermost plane of the face of Ta", "r²SCAN": {"guest_to_neighbours_A": {"Ta": [2.5, 2.5, 2.73, 2.73]}, "largest_move_of_the_host_A": 0.14, "guest_Bader_charge_e": -0.7, "guest_Hirshfeld_moment_muB": 0.0, "change_in_work_function_eV": -0.48, "segregation_energy_eV": -0.28}, "PBEsol": {"guest_Hirshfeld_moment_muB": 0.0}, "RPBE": {"guest_Hirshfeld_moment_muB": 0.0}, "change_in_work_of_separation_eV_per_guest": {"r²SCAN": 0.92, "PBEsol": 1.14}, "at_this_coverage": {"r²SCAN": {"J_m2": 0.19, "percent_of_the_clean_work": 5.4}}}, "notes_on_the_results": {"doubts": ["The clean Cu parts more easily within itself, so this isn't where the joint would break, and its own atoms may also gain by staying on the other face."]}}, "structure": {"about": "The lowest form at the interface, relaxed in r²SCAN, in Å, from the guest outwards. The interface is normal to z.", "cell": [[7.585, 4.379, 0.0], [-2.528, 8.758, 0.0], [0.913, 1.747, 23.986]], "atoms": "W 0.00 0.00 0.00; Cu 1.26 2.21 -0.08; Ta -1.31 -0.35 2.19; Cu -1.23 -2.26 -0.15; Cu 2.58 -0.21 -0.29; Cu -1.62 2.05 -0.13; Cu 1.18 0.63 -2.26; Cu 1.24 -2.36 -0.49; Cu -1.42 0.59 -2.23; Cu -2.74 -0.20 -0.11; Cu -0.12 -1.54 -2.35; Ta 1.92 0.56 2.11; Ta 0.96 -2.09 2.01; Ta -0.29 2.29 2.11; Cu -0.14 2.75 -2.22; Cu 2.44 -1.56 -2.44; Cu -2.65 -1.58 -2.25; Cu -0.24 4.18 -0.19; Cu 3.71 1.99 -0.18; Cu 2.41 2.82 -2.24; Cu 3.64 -2.35 -0.28; Ta -2.36 -3.00 2.09; Ta -3.57 1.39 2.09; Cu 3.69 0.63 -2.36; Cu -0.11 -4.42 -0.50; Ta 0.35 0.10 4.45; Cu -0.16 1.32 -4.32; Cu -2.66 2.78 -2.38; Cu -3.93 0.62 -2.28; Cu -4.02 2.21 -0.31; Cu 1.12 -0.84 -4.40; Cu -1.39 -3.72 -2.41; Cu -1.42 -0.85 -4.36; Cu 1.17 -3.79 -2.48; Ta 3.00 3.17 2.13; Ta 4.27 -1.22 2.06; Cu 2.40 4.38 -0.17; Ta -0.66 -2.55 4.36; Cu -2.55 -4.42 -0.26; Cu 2.38 1.35 -4.36; Ta -0.08 -4.76 2.01; Ta -1.93 1.87 4.42; Cu -2.68 1.33 -4.38; Ta 2.62 -1.66 4.35; Ta -2.93 -0.78 4.42; Ta 1.35 2.74 4.42; Cu -0.13 -3.02 -4.45; Ta 0.79 4.93 2.08; Cu 1.11 4.97 -2.31; Cu 1.11 3.52 -4.34; Ta 3.61 0.97 4.38; Cu -1.39 3.51 -4.43; Cu 3.67 -0.83 -4.45; Cu 2.42 -3.03 -4.46; Cu -3.95 -0.85 -4.33; Cu -2.67 -3.02 -4.41; Ta -0.92 4.48 4.33; Cu -0.17 -0.13 -6.42; Cu 1.08 2.06 -6.41; Ta -1.30 -0.33 6.73; Cu 2.37 -0.12 -6.45; Cu -2.67 -5.92 -2.38; Cu -1.42 2.06 -6.46; Ta -1.69 -5.17 4.34; Cu -2.70 -0.13 -6.42; Cu 1.13 -2.30 -6.49; Cu -1.39 -5.21 -4.43; Cu -1.42 -2.31 -6.46; Ta 1.99 0.54 6.71; Ta 0.98 -2.09 6.67; Ta -0.29 2.30 6.75; Ta 2.38 5.35 4.39; Cu 2.39 5.72 -4.38; Ta -2.30 -2.96 6.68; Ta -3.57 1.41 6.72; Cu -0.14 4.26 -6.49; Cu 3.67 -2.30 -6.51; Cu -3.94 2.08 -6.47; Cu -3.96 -2.31 -6.42; Cu -0.13 -4.49 -6.50; Ta 4.27 -1.22 6.67; Ta 3.01 3.16 6.75; Cu 2.36 4.26 -6.42; Ta -0.04 -4.72 6.66; Cu -2.66 -4.49 -6.49; Ta 0.73 4.92 6.69; Cu 1.08 0.59 -8.46; Cu -1.45 0.60 -8.49; Cu -0.16 -1.60 -8.50; Cu -0.17 2.80 -8.53; Ta 0.37 0.10 9.00; Cu 2.38 -1.58 -8.55; Cu -2.71 -1.60 -8.47; Cu 2.33 2.80 -8.45; Cu 3.63 0.60 -8.50; Ta -0.64 -2.53 8.95; Cu -3.97 0.63 -8.49; Cu -2.69 2.81 -8.55; Cu 1.12 -3.76 -8.57; Ta -1.93 1.89 9.05; Cu -1.41 -3.77 -8.56; Ta 2.64 -1.64 8.96; Ta 1.36 2.72 9.03; Ta -2.90 -0.79 9.06; Ta 3.66 0.95 9.00; Cu 1.12 5.00 -8.57; Ta -0.92 4.52 8.98; Ta -1.69 -5.15 8.94; Cu -0.16 1.31 -10.54; Cu 1.07 -0.87 -10.55; Cu -1.44 -0.91 -10.50; Ta 2.35 5.35 8.98; Cu -2.67 -5.94 -8.60; Cu 2.31 1.33 -10.46; Cu -2.71 1.36 -10.55; Cu -0.18 -3.04 -10.65; Cu -3.99 -0.83 -10.45; Cu 1.11 3.55 -10.60; Cu 3.59 -0.87 -10.64; Cu -1.43 3.52 -10.64; Cu -0.71 -0.68 11.26; Cu -2.72 -3.08 -10.55; Cu 2.35 -3.05 -10.66; Cu 1.96 -0.47 11.27; Cu 0.64 1.55 11.36; Cu 0.83 -2.67 11.18; Cu -1.99 -2.85 11.17; Cu -1.78 1.55 11.55; Cu 3.13 1.72 11.40; Cu -5.21 1.38 -10.68; Cu -0.45 3.69 11.37; Cu -1.43 -5.20 -10.72; Cu -3.15 -0.53 11.57; Cu 4.43 -0.66 11.18; Cu -4.18 1.71 11.25; Cu 2.03 3.86 11.35; Cu -2.88 3.90 11.17; Cu 0.77 5.91 11.25"}, "run_times": ["relaxations with the learned potential PET-MAD, which propose the guest's sites, 3 runs (108 to 138 atoms): 102 to 226 s each on 16 vCPUs (AMD EPYC, Intel Xeon).", "r²SCAN relaxation, 6 runs (108 to 138 atoms): 95 to 525 s each on 8 vCPUs (AMD EPYC).", "r²SCAN single point, with a search for lower electronic states, in the DFT code (108 atoms): 354 s on 16 vCPUs (AMD EPYC).", "r²SCAN single point, with a search for lower electronic states, in the DFT code, 2 runs (108 to 138 atoms): 29 to 59 s each on one H200.", "PBEsol stresses of the perfect crystal, for its lattice, in the DFT code (1 atoms): 4 s on 16 vCPUs (AMD EPYC).", "PBEsol single point, with a search for lower electronic states, in the DFT code, 2 runs (108 atoms): 319 to 546 s each on 8 vCPUs (AMD EPYC, Intel Xeon).", "RPBE stresses of the perfect crystal, for its lattice, in the DFT code (1 atoms): 5 s on 16 vCPUs (AMD EPYC).", "RPBE single point, with a search for lower electronic states, in the DFT code, 2 runs (108 atoms): 466 to 915 s each on 8 vCPUs (AMD EPYC).", "r²SCAN relaxation, 7 runs (138 atoms): 498 to 2,654 s each on 16 vCPUs (AMD EPYC, Intel Xeon).", "r²SCAN single point, with a search for lower electronic states, in the DFT code, 11 runs (138 to 139 atoms): 39 to 87 s each on one H100.", "PBEsol single point, with a search for lower electronic states, in the DFT code, 6 runs (138 to 139 atoms): 27 to 44 s each on one H100.", "RPBE single point, with a search for lower electronic states, in the DFT code, 5 runs (138 to 139 atoms): 28 to 58 s each on one H100.", "r²SCAN relaxation (138 atoms): 17 s on one H200.", "r²SCAN relaxation, 5 runs (138 to 139 atoms): 16 to 35 s each on one H100.", "RPBE single point, with a search for lower electronic states, in the DFT code (138 atoms): 44 s on one H200."]}